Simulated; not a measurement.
{"formula": "Au3Zn2Sn2", "space_group": "C2/m", "property": "Bader charges", "method": {"name": "r²SCAN, with Bader's analysis of the density", "program": "our DFT code", "known_error": "In our tests on over 100 crystals, our DFT code's and VASP's mean charges of an element differed by 0.01 e in the median, and by about 0.3 e at most, in perchlorates, where our DFT code's match a calculation with all the electrons."}, "notes": ["Sites are numbered by element in the order of the structure's list, and are given only where an element's atoms differ by 0.05 e or more.", "A Bader charge is not an oxidation state: in a salt it's usually smaller, and in an alloy it also counts how the atoms share the space.", "Our own script averages the atoms' charges, and gives any maximum of the density on a bond between two like atoms of a non-metal or metalloid to those atoms.", "Electrons between the atoms, as in an electride, count as an atom's unless the density has a maximum there.", "The values leave out spin–orbit coupling."], "caution": "The crystal's structure or ground state is in some doubt; see the notes after the results.", "values": {"mean_charges_e": {"Au": -0.74, "Zn": 0.57, "Sn": 0.55}, "charges_of_unlike_sites_e": {"Au1": -0.6, "Au2": -0.82}, "mean_basin_volumes_Å3": {"Au": 22.4, "Zn": 12.1, "Sn": 25.6}}, "structure": {"cell": {"a": 7.456, "b": 4.321, "c": 10.168, "beta": 119.39}, "sites": [["Au", "2a", 0, 0, 0], ["Au", "4i", 0.1873, 0, 0.7841], ["Zn", "4i", 0.4075, 0, 0.1097], ["Sn", "4i", 0.2469, 0, 0.3653]], "relaxed_in": "r²SCAN", "starting_structure": "a calculated one from the Alexandria database"}, "ground_state": {"method": "r²SCAN", "program": "our DFT code", "energy_above_hull_meV_per_atom": 61, "magnetic_order": "none"}, "notes_on_the_results": {"notes": ["The remaining notes are on the crystal's structure and ground state.", "The crystal's relaxation moved far from the starting structure.", "The crystal's structure is within 0.1 Å of space group R-3m."]}, "run_times": {"this_property": ["Our DFT code, r²SCAN single point with Bader charges (7 atoms, 640 k-points): 29 s on 16 vCPUs (AMD EPYC)."]}}